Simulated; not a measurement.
{"formula": "CaMg2Ni2", "space_group": "I4/mmm", "property": "Bader charges", "method": {"name": "r²SCAN, with Bader's analysis of the density", "program": "our DFT code", "known_error": "In our tests on over 100 crystals, our DFT code's and VASP's mean charges of an element differed by 0.01 e in the median, and by about 0.3 e at most, in perchlorates, where our DFT code's match a calculation with all the electrons."}, "notes": ["A Bader charge is not an oxidation state: in a salt it's usually smaller, and in an alloy it also counts how the atoms share the space.", "Our own script averages the atoms' charges, and gives any maximum of the density on a bond between two like atoms of a non-metal or metalloid to those atoms.", "Electrons between the atoms, as in an electride, count as an atom's unless the density has a maximum there."], "values": {"mean_charges_e": {"Ca": 1.37, "Mg": 1.37, "Ni": -2.06}, "mean_basin_volumes_Å3": {"Ca": 14.6, "Mg": 7.7, "Ni": 32.2}}, "structure": {"cell": {"a": 4.152, "c": 10.962}, "sites": [["Ca", "2a", 0, 0, 0], ["Mg", "4d", 0, 0.5, 0.25], ["Ni", "4e", 0, 0, 0.3979]], "relaxed_in": "r²SCAN", "starting_structure": "a calculated one from the Open Quantum Materials Database"}, "ground_state": {"method": "r²SCAN", "program": "our DFT code", "energy_above_hull_meV_per_atom": 109, "magnetic_order": "none"}, "run_times": {"this_property": ["Our DFT code, r²SCAN single point with Bader charges (5 atoms, 864 k-points): 15 s on 4 vCPUs (Intel Xeon)."]}}